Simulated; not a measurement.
{"formula": "CsZn2HP2O8", "space_group": "Cmce", "property": "phonon spectrum", "method": {"name": "harmonic phonons by finite displacements in r²SCAN", "program": "Our DFT code for the forces and phonopy 4.13 for the interpolation, with our own scripts for the force constants and sums", "known_error": "In our tests of r²SCAN, 11 of 136 crystals with a measured structure had an imaginary mode, and in 7 crystals whose lowest mode was at 20i to 73i cm⁻¹, VASP's lay within 9 cm⁻¹ of it."}, "notes": ["The force constants are from frozen waves at 6 distinct wavevectors, on a superlattice that is at least 13 Å across.", "The LO–TO splitting is from Born charges and ε∞ found by perturbation theory in our DFT code with r²SCAN.", "The optical frequencies at Γ are without the shift of the longitudinal modes.", "The zone's boundary is listed only where a wave doubles the cell.", "The dispersion's lines are in the reciprocal axes of the conventional cell, and run from Γ up to the wave that doubles the primitive cell. A point with * is interpolated, which is least sure for the lowest branches, and can make a real mode imaginary. At ζ = 0 the longitudinal modes have their shift for that direction.", "A negative frequency is an imaginary one.", "Wavevectors q are in the reciprocal axes of the conventional cell. After ≡ comes the shortest equivalent one.", "The remaining notes are on the crystal's structure and ground state.", "The gap in r²SCAN is typically 20 to 30% too narrow, by our tests."], "caution": "Some of these results are doubtful; see the notes after them.", "values": {"has_imaginary_modes": true, "most_imaginary_frequency_cm-1": -471, "most_imaginary_at": "Γ", "highest_frequency_cm-1": 1492, "optical_frequencies_at_gamma_cm-1": [-471, -423, 45, 46, 55, 56, 58, 60, 70, 76, 77, 98, 104, 106, 108, 110, 116, 117, 117, 134, 136, 138, 147, 177, 197, 206, 238, 242, 244, 253, 254, 256, 268, 271, 271, 276, 298, 298, 304, 381, 399, 445, 449, 485, 485, 490, 493, 499, 518, 538, 542, 554, 559, 587, 625, 631, 631, 645, 649, 676, 676, 920, 922, 932, 939, 996, 1006, 1010, 1056, 1071, 1084, 1104, 1110, 1130, 1137, 1199, 1203, 1205, 1248, 1477, 1481], "highest_longitudinal_frequency_at_gamma_cm-1": 1492, "frequencies_at_zone_boundary_cm-1": {"q = (1, 0, 0) ≡ (0, 1, 0)": [-458, -29, 30, 40, 42, 46, 49, 50, 51, 58, 66, 77, 78, 95, 99, 103, 105, 106, 107, 116, 117, 129, 134, 151, 155, 164, 186, 205, 241, 245, 249, 251, 252, 259, 264, 266, 274, 275, 295, 298, 322, 388, 388, 403, 444, 485, 487, 489, 494, 503, 511, 514, 546, 549, 551, 567, 594, 626, 630, 645, 649, 674, 677, 902, 921, 922, 934, 951, 994, 996, 1008, 1071, 1072, 1084, 1100, 1110, 1129, 1141, 1199, 1203, 1205, 1252, 1478, 1492], "q = (0, 0, 1/2)": [-413, -413, 37, 37, 41, 41, 58, 58, 66, 66, 74, 74, 75, 75, 94, 94, 100, 100, 107, 107, 116, 116, 147, 147, 153, 153, 170, 170, 236, 236, 238, 238, 255, 255, 261, 261, 276, 276, 286, 286, 308, 308, 391, 391, 451, 451, 484, 484, 489, 489, 511, 511, 540, 540, 557, 557, 624, 624, 627, 627, 647, 647, 675, 675, 927, 927, 936, 936, 1007, 1007, 1040, 1040, 1077, 1077, 1120, 1120, 1122, 1122, 1204, 1204, 1261, 1261, 1479, 1479], "q = (1/2, 1/2, 0)": [-363, -363, 44, 44, 51, 51, 53, 53, 62, 62, 77, 77, 84, 84, 90, 90, 100, 100, 124, 124, 129, 129, 139, 139, 160, 160, 175, 175, 219, 219, 253, 253, 255, 255, 259, 259, 276, 276, 287, 287, 299, 299, 387, 387, 446, 446, 484, 484, 499, 499, 513, 513, 544, 544, 551, 551, 605, 605, 641, 641, 657, 657, 676, 676, 918, 918, 937, 937, 1000, 1000, 1022, 1022, 1109, 1109, 1112, 1112, 1135, 1135, 1212, 1212, 1222, 1222, 1479, 1479], "q = (1/2, 1/2, 1/2)": [-359, -359, 42, 42, 52, 52, 57, 57, 62, 62, 74, 74, 76, 76, 90, 90, 108, 108, 116, 116, 139, 139, 146, 146, 164, 164, 167, 167, 221, 221, 250, 250, 253, 253, 269, 269, 270, 270, 289, 289, 292, 292, 388, 388, 445, 445, 481, 481, 504, 504, 507, 507, 544, 544, 551, 551, 603, 603, 641, 641, 659, 659, 674, 674, 930, 930, 930, 930, 1004, 1004, 1014, 1014, 1099, 1099, 1119, 1119, 1128, 1128, 1206, 1206, 1244, 1244, 1479, 1479], "q = (1, 0, 1/2) ≡ (0, 1, 1/2)": [-228, -228, 46, 46, 46, 46, 53, 53, 56, 56, 77, 77, 81, 81, 95, 95, 100, 100, 106, 106, 115, 115, 143, 143, 148, 148, 236, 236, 238, 238, 239, 239, 253, 253, 265, 265, 275, 275, 276, 276, 314, 314, 398, 398, 443, 443, 490, 490, 490, 490, 510, 510, 546, 546, 556, 556, 627, 627, 641, 641, 647, 647, 677, 677, 924, 924, 945, 945, 994, 994, 1056, 1056, 1077, 1077, 1119, 1119, 1120, 1120, 1204, 1204, 1242, 1242, 1481, 1481]}, "dispersion_cm-1": {"(ζ, 0, 0)": {"ζ = 0": [-471, -423, 0, 0, 0, 45, 46, 55, 56, 58, 63, 70, 77, 82, 98, 104, 106, 108, 110, 117, 117, 134, 136, 138, 138, 147, 177, 197, 207, 239, 242, 250, 254, 256, 267, 268, 271, 271, 276, 298, 298, 304, 381, 399, 445, 449, 485, 485, 493, 498, 499, 518, 538, 542, 554, 559, 587, 631, 631, 645, 649, 649, 676, 676, 920, 922, 932, 939, 996, 1006, 1010, 1056, 1084, 1104, 1110, 1130, 1134, 1137, 1199, 1205, 1216, 1248, 1477, 1481], "ζ = 1/2*": [-426, -303, 42, 42, 44, 46, 55, 60, 60, 71, 78, 78, 79, 86, 86, 94, 98, 101, 114, 128, 130, 133, 136, 145, 151, 165, 170, 187, 214, 223, 250, 253, 255, 256, 257, 262, 275, 278, 287, 289, 297, 300, 384, 391, 444, 449, 483, 483, 499, 499, 513, 514, 542, 545, 551, 553, 602, 608, 640, 643, 649, 664, 675, 677, 918, 919, 936, 937, 994, 1008, 1016, 1025, 1107, 1109, 1113, 1114, 1130, 1140, 1211, 1214, 1221, 1222, 1479, 1480], "ζ = 1": [-458, -29, 30, 40, 42, 46, 49, 50, 51, 58, 66, 77, 78, 95, 99, 103, 105, 106, 107, 116, 117, 129, 134, 151, 155, 164, 186, 205, 241, 245, 249, 251, 252, 259, 264, 266, 274, 275, 295, 298, 322, 388, 388, 403, 444, 485, 487, 489, 494, 503, 511, 514, 546, 549, 551, 567, 594, 626, 630, 645, 649, 674, 677, 902, 921, 922, 934, 951, 994, 996, 1008, 1071, 1072, 1084, 1100, 1110, 1129, 1141, 1199, 1203, 1205, 1252, 1478, 1492]}, "(0, ζ, 0)": {"ζ = 0": [-471, -26, 0, 0, 0, 45, 46, 55, 56, 58, 60, 70, 76, 98, 104, 106, 108, 110, 116, 117, 117, 134, 136, 138, 147, 177, 197, 206, 239, 242, 244, 253, 254, 256, 268, 271, 271, 276, 298, 298, 304, 381, 399, 414, 445, 485, 485, 490, 493, 499, 514, 518, 542, 554, 559, 559, 587, 625, 631, 645, 649, 676, 676, 907, 920, 922, 932, 941, 996, 1006, 1010, 1062, 1071, 1084, 1104, 1110, 1130, 1137, 1199, 1203, 1205, 1262, 1477, 1492], "ζ = 1/2*": [-464, -26, 17, 24, 43, 48, 48, 53, 55, 59, 62, 68, 77, 99, 103, 106, 106, 108, 109, 115, 117, 124, 136, 143, 153, 172, 191, 208, 240, 244, 246, 252, 254, 257, 264, 267, 274, 275, 295, 299, 315, 384, 394, 409, 443, 485, 486, 490, 493, 501, 513, 516, 543, 552, 553, 565, 590, 625, 631, 645, 649, 675, 677, 904, 920, 922, 933, 946, 994, 1003, 1007, 1067, 1071, 1084, 1102, 1110, 1129, 1139, 1199, 1203, 1205, 1257, 1477, 1492], "ζ = 1": [-458, -29, 30, 40, 42, 46, 49, 50, 51, 58, 66, 77, 78, 95, 99, 103, 105, 106, 107, 116, 117, 129, 134, 151, 155, 164, 186, 205, 241, 245, 249, 251, 252, 259, 264, 266, 274, 275, 295, 298, 322, 388, 388, 403, 444, 485, 487, 489, 494, 503, 511, 514, 546, 549, 551, 567, 594, 626, 630, 645, 649, 674, 677, 902, 921, 922, 934, 951, 994, 996, 1008, 1071, 1072, 1084, 1100, 1110, 1129, 1141, 1199, 1203, 1205, 1252, 1478, 1492]}, "(0, 0, ζ)": {"ζ = 0": [-425, -423, 0, 0, 0, 46, 47, 55, 56, 60, 64, 70, 76, 77, 98, 104, 106, 108, 110, 116, 117, 131, 134, 138, 141, 147, 177, 197, 207, 239, 244, 253, 254, 256, 264, 268, 271, 271, 276, 298, 304, 314, 381, 399, 449, 451, 485, 485, 490, 493, 499, 518, 538, 542, 554, 559, 615, 625, 631, 631, 645, 649, 676, 676, 922, 932, 935, 939, 1006, 1010, 1028, 1056, 1071, 1084, 1104, 1110, 1130, 1137, 1203, 1205, 1248, 1265, 1477, 1481], "ζ = 1/4*": [-419, -418, 23, 26, 42, 43, 47, 56, 62, 63, 64, 69, 73, 79, 97, 103, 107, 108, 108, 110, 116, 116, 137, 144, 149, 151, 171, 185, 221, 237, 240, 254, 254, 255, 257, 267, 271, 277, 278, 294, 306, 312, 384, 396, 450, 451, 484, 484, 489, 490, 504, 516, 539, 541, 555, 558, 618, 625, 629, 630, 646, 649, 676, 676, 924, 930, 935, 938, 1006, 1009, 1031, 1050, 1072, 1082, 1110, 1113, 1127, 1133, 1203, 1204, 1253, 1265, 1478, 1481], "ζ = 1/2": [-413, -413, 37, 37, 41, 41, 58, 58, 66, 66, 74, 74, 75, 75, 94, 94, 100, 100, 107, 107, 116, 116, 147, 147, 153, 153, 170, 170, 236, 236, 238, 238, 255, 255, 261, 261, 276, 276, 286, 286, 308, 308, 391, 391, 451, 451, 484, 484, 489, 489, 511, 511, 540, 540, 557, 557, 624, 624, 627, 627, 647, 647, 675, 675, 927, 927, 936, 936, 1007, 1007, 1040, 1040, 1077, 1077, 1120, 1120, 1122, 1122, 1204, 1204, 1261, 1261, 1479, 1479]}}, "density_of_states": {"bin_width_cm-1": 100, "percent_of_modes": [17, 14, 16, 4, 6, 8, 9, 0, 0, 6, 5, 6, 5, 0, 2], "percent_imaginary": 2.4}, "mean_frequency_cm-1": null, "zero_point_energy_meV_per_atom": null, "vibrational_entropy_J_per_K_mol_atoms": null, "isochoric_heat_capacity_J_per_K_mol_atoms": null}, "structure": {"cell": {"a": 6.572, "b": 15.94, "c": 7.806}, "sites": [["Cs", "4a", 0, 0, 0], ["Zn", "8e", 0.25, 0.2325, 0.25], ["H", "4b", 0.5, 0, 0], ["P", "8f", 0, 0.1426, 0.5416], ["O", "8f", 0, 0.0522, 0.611], ["O", "8f", 0, 0.203, 0.7016], ["O", "16g", 0.1946, 0.1585, 0.4397]], "relaxed_in": "r²SCAN", "starting_structure": "a calculated one from the Materials Project"}, "ground_state": {"method": "r²SCAN", "program": "our DFT code", "energy_above_hull_meV_per_atom": 0, "magnetic_order": "none"}, "notes_on_the_results": {"notes": ["There are imaginary modes at 6 of the 6 wavevectors that were calculated. The lowest calculated mode is 471i cm⁻¹ at Γ. It has 64% of its kinetic energy on H, 21% on P and 12% on O. H moves furthest. So the crystal would distort at 0 K, unless zero-point motion prevents it. Heat can make such a structure stable, which harmonic phonons can't show.", "The sums over the modes don't count as values, since they need every mode to be real. With every imaginary mode, which is 2.4% of all, taken as a real one of the same size, the sums over the zone give a mean frequency of 492 cm⁻¹, a zero-point energy of 91.4 meV per atom, and at 298 K an entropy of 20.4 and a heat capacity of 16.3 J/(K·mol of atoms). The lowest gap in the spectrum runs from 414 to 442 cm⁻¹."]}, "run_times": {"this_property": ["Our DFT code, r²SCAN single point (28 atoms, 48 k-points): 26 s on 4 vCPUs (AMD EPYC).", "Our DFT code, r²SCAN single point, 113 runs: from 11 s (28 atoms, 48 k-points) to 39 s (56 atoms, 24 k-points) on 16 vCPUs, summing to 42 min.", "Our DFT code, r²SCAN DFPT permittivity and Born charges with their ground state (28 atoms, 24 k-points, further k-points of its own for the field's response): 30 s on 16 vCPUs (Intel Xeon).", "phonopy, phonon spectrum and thermal properties from given force constants (28 atoms): 7 s on 4 vCPUs (AMD EPYC).", "phonopy, phonon density of states from given force constants (28 atoms): 3 s on 4 vCPUs (AMD EPYC).", "phonopy, phonon dispersion from given force constants (28 atoms): 2 s on 4 vCPUs (AMD EPYC).", "Together these used 11 vCPU-hours."]}}